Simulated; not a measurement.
{"formula": "Ag2GeS3", "space_group": "Cmc2_1", "property": "relaxed structure and ground state", "method": {"name": "r²SCANh", "program": "dft", "in_general": "The crystal is relaxed with density functional theory in a plane-wave PAW code, using r²SCANh, a hybrid of r²SCAN with a tenth of exact exchange, with spin. DFT starts from a learned potential's guess (PET-MAD or PET-OMat) where that lies near the starting structure, and from the starting structure too where the guess goes far. A few collinear magnetic orders are tried wherever a moment survives, and the relaxation keeps the starting symmetry unless such an order lowers it. All this is at 0 K, for perfectly ordered crystals, without zero-point energy, spin–orbit coupling, a Hubbard U or long-range dispersion forces. Here r²SCAN relaxes each crystal first and searches its magnetic orders. r²SCANh then relaxes it again on a coarser k-mesh, and its energy is corrected to the usual mesh by the change that r²SCAN shows between the two. That leaves an error of about 2 meV per atom in an insulator, and up to 20 in a metal. Where both functionals give a crystal no moments and a gap of over 0.15 eV, and r²SCAN shows that the coarser mesh displaces its structure, that is corrected in the same way."}, "values": {"volume_Å3_per_atom": 22.36, "density_g_per_cm3": 4.76, "formation_energy_eV_per_atom": -0.325, "band_gap_eV": 1.65, "least_direct_gap_eV": 1.83, "magnetic_order": "none"}, "structure": {"cell": {"a": 11.848, "b": 7.055, "c": 6.421}, "sites": [["Ag", "8b", 0.1556, 0.1449, 0], ["Ge", "4a", 0, 0.3422, 0.4738], ["S", "4a", 0, 0.3598, 0.837], ["S", "8b", 0.1555, 0.1985, 0.391]], "relaxed_in": "r²SCANh", "starting_structure": "a calculated one from the Materials Project", "before_relaxation": {"space_group": "Cmc2_1", "cell": {"a": 11.824, "b": 7.03, "c": 6.446}, "sites": [["Ag", "8b", 0.1554, 0.1498, 0], ["Ge", "4a", 0, 0.3392, 0.4721], ["S", "4a", 0, 0.3598, 0.8358], ["S", "8b", 0.1563, 0.1938, 0.3896]]}}, "notes_on_the_results": {"notes": ["Relaxed Ag₂GeS₃: space group Cmc2_1, 12 atoms in the primitive cell, 22.36 Å³ per atom, 4.76 g/cm³", "Neighbours: Ag has 4 S at 2.52 to 2.61 Å [AgS₄ tetrahedron, angles 102 to 117°]. Ge has 4 S (2 at 2.17, 1 at 2.28 and 1 at 2.34 Å) [GeS₄ tetrahedron, angles 106 to 116°]. S1 has 2 Ge at 2.28 and 2.34 Å (116° apart) and 2 Ag at 2.61 Å. S2 has 1 Ge at 2.17 Å and 3 Ag (1 at 2.52, 1 at 2.54 and 1 at 2.59 Å). The shortest Ag–Ag distance is 3.69 Å, Ag–Ge 3.82 Å and Ge–Ge 3.91 Å.", "Formation energy: −0.325 eV per atom, from fcc Ag (space group Fm-3m), Ge (space group Fd-3m) and orthorhombic S₈ (space group Fddd).", "Magnetism: no moments. No lower state with moments came from a search in r²SCAN, or from a start with high spins in r²SCANh.", "r²SCAN had relaxed the crystal to 22.36 Å³ per atom.", "Band gap (r²SCANh): 1.65 eV, indirect, from a point near k = (1, 0.19, 0.04) to Γ. The least direct gap is 1.83 eV, at Γ. On this structure r²SCAN's gap is 1.02 eV, and its least direct gap is 1.21 eV. Here k is in the reciprocal axes of the conventional cell."]}, "run_times": {"this_calculation": ["r²SCAN single point, 5 runs (12 atoms): from 12 s (36 k-points) to 37 s (36 k-points, spin-polarised) on 4 vCPUs (Intel Xeon), summing to 1.9 min.", "r²SCAN relaxation (12 atoms, 72 k-points, 6 steps): 10 s on 16 vCPUs (Intel Xeon).", "r²SCANh single point, 2 runs (12 atoms, 36 k-points): 57 s and 91 s (spin-polarised) on 16 vCPUs (Intel Xeon).", "r²SCANh single point, 2 runs (12 atoms, 36 k-points): 49 s and 97 s (spin-polarised) on 16 vCPUs (Intel Xeon).", "PBEsol+U single point (12 atoms, 3×3×3 k-mesh, spin-polarised): 8 s on 4 vCPUs (Intel Xeon).", "r²SCANh relaxation (12 atoms, 36 k-points, 6 steps): 57 s on 16 vCPUs (Intel Xeon).", "r²SCAN single point with band energies, 2 runs (12 atoms, 36 k-points): 20 s (bands at 15 k-points) and 51 s (bands at 57 k-points) on 4 vCPUs (Intel Xeon).", "r²SCANh single point with band energies (12 atoms, 64 k-points, bands at 1 k-point): 58 s on 16 vCPUs (Intel Xeon).", "Together these used 2.1 vCPU-hours."]}}